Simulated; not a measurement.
{"formula": "Lu2MoO6", "space_group": "I-42m", "property": "infrared spectrum", "method": {"name": "r²SCAN, from the harmonic vibrations at Γ and the Born charges", "program": "dft", "known_error": "In our tests of r²SCAN on 200 measured infrared and Raman lines of 41 crystals, half of the frequencies were within 1.6% and nine in ten within 7%, soft ones worst, but no intensity was compared with a measurement."}, "notes": ["By symmetry, the optical modes are 3A1 + 2B1, seen in Raman spectra alone; 4B2 + 7E, seen in both Raman and infrared spectra; and A2, seen in neither.", "Only a few kinds of bond are examined in naming a mode's motion, so it may also stretch others.", "The lines are at their harmonic, transverse frequencies. Stability away from Γ wasn't calculated. Intensities are areas, averaged over directions and for a mole of the formula as it's written. A relative one has the largest as 100, and is null where symmetry forbids the line. Brackets give the direction of the field that is absorbed. Only the main shares of the kinetic energy are given.", "The remaining notes are on the crystal's structure and ground state.", "In a wide-gap oxide of Ti, V, Nb, Ta, Mo or W, the gap in r²SCAN is typically 0 to 15% below the measured edge of absorption, by our tests."], "caution": "Some of these results are doubtful; see the notes after them.", "structure": {"cell": {"a": 4.007, "c": 15.108}, "sites": [["Lu", "4e", 0, 0, 0.3144], ["Mo", "2a", 0, 0, 0], ["O", "4d", 0, 0.5, 0.25], ["O", "8i", 0.2458, 0.2458, 0.0718]], "relaxed_in": "r²SCAN", "starting_structure": "a calculated one from the Alexandria database"}, "values": {"infrared_active_lines": 11, "strongest_line_cm-1": 801, "its_intensity_km_per_mol": 2835, "total_intensity_km_per_mol": 7643, "highest_polar_longitudinal_frequency_cm-1": 987, "lines": [{"frequency_cm-1": 73, "symmetry": "E (⊥ c)", "relative_intensity": 3, "raman_active": true, "kinetic_energy": "O 43%, Mo 29%, Lu 28%", "motion": "shifts MoO₄ groups"}, {"frequency_cm-1": 133, "symmetry": "E (⊥ c)", "relative_intensity": 2, "raman_active": true, "kinetic_energy": "Lu 93%"}, {"frequency_cm-1": 171, "symmetry": "E (⊥ c)", "relative_intensity": 3, "raman_active": true, "kinetic_energy": "O 97%", "motion": "turns MoO₄ groups"}, {"frequency_cm-1": 186, "symmetry": "A1", "relative_intensity": null, "raman_active": true, "kinetic_energy": "Lu 98%"}, {"frequency_cm-1": 201, "symmetry": "B2 (∥ c)", "relative_intensity": 9, "raman_active": true, "kinetic_energy": "Mo 37%, O 32%, Lu 31%", "motion": "shifts MoO₄ groups"}, {"frequency_cm-1": 245, "symmetry": "E (⊥ c)", "relative_intensity": 0, "raman_active": true, "kinetic_energy": "O 65%, Mo 33%", "motion": "bends MoO₄ groups"}, {"frequency_cm-1": 273, "symmetry": "A2", "relative_intensity": null, "raman_active": false, "kinetic_energy": "O 100%", "motion": "turns MoO₄ groups"}, {"frequency_cm-1": 317, "symmetry": "B2 (∥ c)", "relative_intensity": 3, "raman_active": true, "kinetic_energy": "O 75%, Mo 25%", "motion": "bends MoO₄ groups"}, {"frequency_cm-1": 333, "symmetry": "B1", "relative_intensity": null, "raman_active": true, "kinetic_energy": "O 100%"}, {"frequency_cm-1": 357, "symmetry": "E (⊥ c)", "relative_intensity": 80, "raman_active": true, "kinetic_energy": "O 91%", "motion": "stretches Lu–O"}, {"frequency_cm-1": 382, "symmetry": "A1", "relative_intensity": null, "raman_active": true, "kinetic_energy": "O 98%", "motion": "bends MoO₄ groups"}, {"frequency_cm-1": 391, "symmetry": "B1", "relative_intensity": null, "raman_active": true, "kinetic_energy": "O 100%", "motion": "bends MoO₄ groups"}, {"frequency_cm-1": 446, "symmetry": "B2 (∥ c)", "relative_intensity": 24, "raman_active": true, "kinetic_energy": "O 95%", "motion": "stretches Lu–O"}, {"frequency_cm-1": 511, "symmetry": "E (⊥ c)", "relative_intensity": 0, "raman_active": true, "kinetic_energy": "O 100%", "motion": "stretches Lu–O"}, {"frequency_cm-1": 801, "symmetry": "E (⊥ c)", "relative_intensity": 100, "raman_active": true, "kinetic_energy": "O 81%, Mo 19%", "motion": "stretches Mo–O antisymmetrically"}, {"frequency_cm-1": 905, "symmetry": "B2 (∥ c)", "relative_intensity": 45, "raman_active": true, "kinetic_energy": "O 80%, Mo 20%", "motion": "stretches Mo–O antisymmetrically"}, {"frequency_cm-1": 961, "symmetry": "A1", "relative_intensity": null, "raman_active": true, "kinetic_energy": "O 100%", "motion": "stretches Mo–O symmetrically"}]}, "ground_state": {"method": "r²SCAN", "program": "dft", "energy_above_hull_meV_per_atom": 63, "magnetic_order": "none"}, "notes_on_the_results": {"notes": ["The second strongest line, at 357 cm⁻¹, is 80% as strong as the strongest, so a small error could make them change places.", "The Born charges, as means over directions and each element's atoms, are 4.03 for Lu, 4.37 for Mo and −2.07 for O. A line's dipole needn't follow from the mean Born charges, since their principal values run from −4.01 to −0.75 for O.", "The remaining notes are on the crystal's structure and ground state.", "The crystal lies 63 meV per atom above another structure of this formula, one from the Materials Project in space group C2/c."]}, "run_times": {"this_property": ["r²SCAN DFPT Γ-point phonons, permittivity and Born charges with their ground state (9 atoms, 64 k-points, further k-points of its own for the field's response): 47 s on 4 vCPUs (AMD EPYC)."]}}